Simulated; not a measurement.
{"formula": "YGaO3", "space_group": "C2/c", "property": "Seebeck coefficient against doping and temperature", "of": {"carriers": "holes"}, "method": {"name": "Boltzmann equation at a constant relaxation time, on r²SCAN's bands with spin–orbit coupling", "program": "The DFT code and BoltzTraP2 26.3.1", "known_error": "In our only tests with gaps over 1 eV in r²SCAN, on three oxides and TiCoSb, whose gaps reach 2.2 eV, it fell short of all 14 measured coefficients, typically by a third."}, "notes": ["BoltzTraP2 interpolated the bands from 179 k-points that symmetry leaves distinct, and misses further points near the edges by about 2 meV.", "Each mass is that of one parabolic band with as many holes and the same conductivity or Seebeck coefficient.", "The values without an axis are for grains of all orientations side by side. In so low a symmetry the axes are the conductivity's principal ones, which are found anew at each doping and temperature.", "While one sign of carrier conducts, the coefficient depends on how the relaxation time changes with energy, and not on its length. The second set of values has scattering in proportion to the density of states, which in doped crystals missed measurements by more, nearly always falling short, and sometimes had the wrong sign.", "The highest power factor is sought among the dopings of 10¹⁷ to 10²¹ per cm³ that give the coefficient the carriers' own sign, and leave the Fermi level within 0.5 eV of the gap.", "Doping only moves the Fermi level in the static crystal's bands, which is crude at 10²¹ per cm³. Phonon drag and polarons are left out, and whether the crystal can be so doped or so heated isn't calculated.", "The remaining notes are on the crystal's structure and ground state.", "Another structure of this formula, one from the Materials Project in space group P6_3cm, lies 17 meV per atom below the crystal.", "The gap in r²SCAN is typically 20 to 30% too narrow, by our tests."], "caution": "The crystal's structure or ground state is in some doubt; see the notes after the results.", "structure": {"cell": {"a": 10.177, "b": 9.454, "c": 5.655, "beta": 101.61}, "sites": [["Y", "4e", 0, 0.0973, 0.25], ["Y", "4e", 0, 0.6925, 0.25], ["Ga", "8f", 0.2041, 0.4068, 0.2843], ["O", "8f", 0.1115, 0.1013, 0.6377], ["O", "8f", 0.1196, 0.258, 0.1169], ["O", "8f", 0.1442, 0.4416, 0.5726]], "relaxed_in": "r²SCAN", "starting_structure": "a calculated one from the Alexandria database"}, "values": {"net_doping_per_cm3": [1e+18, 1e+19, 1e+20, 1e+21], "seebeck_coefficient_microvolt_per_K": {"300 K": [629, 432, 239, 83], "600 K": [715, 516, 320, 134], "900 K": [760, 562, 364, 172]}, "seebeck_coefficient_with_scattering_by_density_of_states_microvolt_per_K": {"300 K": [573, 376, 186, 34], "600 K": [656, 458, 262, 77], "900 K": [705, 507, 309, 116]}, "seebeck_coefficient_by_axis_microvolt_per_K": {"best conducting": {"300 K": [631, 433, 241, 86], "600 K": [715, 516, 320, 131], "900 K": [756, 557, 359, 164]}, "second": {"300 K": [613, 416, 222, 103], "600 K": [741, 542, 346, 160], "900 K": [788, 590, 392, 200]}, "third": {"300 K": [646, 448, 256, 52], "600 K": [688, 489, 292, 106], "900 K": [742, 544, 346, 159]}}, "conductivity_over_relaxation_time_1e18_per_ohm_m_s": {"300 K": [0.011, 0.11, 1.1, 9.8], "600 K": [0.0091, 0.091, 0.89, 7.6], "900 K": [0.0066, 0.066, 0.65, 5.6]}, "conductivity_over_relaxation_time_by_axis_1e18_per_ohm_m_s": {"best conducting": {"300 K": [0.02, 0.2, 2.0, 18], "600 K": [0.017, 0.17, 1.6, 14], "900 K": [0.012, 0.12, 1.2, 10]}, "second": {"300 K": [0.0077, 0.077, 0.74, 5.8], "600 K": [0.0053, 0.053, 0.53, 5.0], "900 K": [0.0044, 0.044, 0.44, 4.0]}, "third": {"300 K": [0.0054, 0.055, 0.55, 5.1], "600 K": [0.0052, 0.052, 0.5, 3.6], "900 K": [0.0034, 0.034, 0.33, 2.6]}}, "fermi_level_below_the_valence_band_top_eV": {"300 K": [-0.12, -0.06, 0.0, 0.11], "600 K": [-0.31, -0.19, -0.07, 0.08], "900 K": [-0.53, -0.35, -0.17, 0.03]}, "conductivity_mass_in_electron_masses": {"300 K": [2.5, 2.5, 2.6, 2.9], "600 K": [3.1, 3.1, 3.2, 3.7], "900 K": [4.2, 4.3, 4.3, 5.0]}, "seebeck_mass_in_electron_masses": {"300 K": [2.9, 2.9, 2.9, 2.9], "600 K": [2.8, 2.8, 2.8, 2.6], "900 K": [2.6, 2.6, 2.6, 2.5]}, "highest_power_factor_over_relaxation_time_1e10_W_per_m_K2_s": {"300 K": 8.0, "600 K": 15, "900 K": 17}, "doping_at_that_power_factor_per_cm3": {"300 K": 4e+20, "600 K": 6e+20, "900 K": 8e+20}, "seebeck_coefficient_at_that_power_factor_microvolt_per_K": {"300 K": 138, "600 K": 175, "900 K": 187}, "gap_of_these_bands_eV": 4.03}, "ground_state": {"method": "r²SCAN", "program": "dft", "energy_above_hull_meV_per_atom": 55, "magnetic_order": "none"}, "notes_on_the_results": {"notes": ["The bands have a gap of 4.03 eV, against a gap of 4.03 eV without spin–orbit coupling.", "Within 0.3 eV of their top, the valence bands have maxima at the zone-boundary point k = (1, 0, 0) (one valley) and at the zone-boundary point k = (1, 0, 0) (one valley, 0.23 eV lower). Here k is in the reciprocal axes of the conventional cell. Valleys with a barrier of under 15 meV between them count as one.", "The remaining notes are on the crystal's structure and ground state.", "Another structure of this formula, one built by analogy in space group Pnma, lies 24 meV per atom below the crystal."]}, "run_times": {"this_property": ["r²SCAN+SOC single point with band energies, 3 runs (20 atoms, 36 k-points): from 16 s (bands at 48 k-points) to 29 s (bands at 124 k-points) on 16 vCPUs (AMD EPYC), summing to 66 s.", "BoltzTraP2, band interpolation and Boltzmann transport (20 atoms, 14 bands, 179 irreducible k-points): 6 s on 4 vCPUs (AMD EPYC).", "BoltzTraP2, band interpolation and search for valleys (20 atoms, 14 bands, 179 irreducible k-points): 3 s on 4 vCPUs (AMD EPYC).", "Together these used 18 vCPU-minutes."]}}